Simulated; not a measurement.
{"formula": "HfGeO4", "space_group": "I4_1/a", "property": "vacancy", "of": {"defect": "Ge vacancy", "charge": 0}, "method": {"name": "r²SCAN supercell, relaxed in a fixed cell", "program": "dft", "known_error": "In 25 pure metals the vacancy's energy was 0.3 eV from the measured one on average and up to 1.1 eV off, and five vacancies other than O's in compounds with a gap were 0.2 to 1.1 eV too low; no alloy or metallic compound was checked, and of magnetic compounds only two oxides, whose O vacancies were 0.3 and 0.9 eV too high."}, "notes": ["It is in a supercell of 108 atoms that repeats every 10.5 Å.", "In the compound the chemical potential of Ge is at most its element's, and wherever it is lower, the vacancy costs less by as much.", "Only the neutral defect was calculated, though in a crystal with a gap a charged one may cost less.", "The values leave out spin–orbit coupling.", "The remaining notes are on the crystal's structure and ground state.", "The gap in r²SCAN is typically 20 to 30% too narrow, by our tests."], "caution": "Some of these results are doubtful; see the notes after them.", "structure": {"origin_choice": 2, "cell": {"a": 4.854, "c": 10.52}, "sites": [["Hf", "4a", 0, 0.25, 0.125], ["Ge", "4b", 0, 0.25, 0.625], ["O", "16f", 0.1725, 0.0183, 0.2933]], "relaxed_in": "r²SCAN", "starting_structure": "a measured one from the Crystallography Open Database"}, "values": {"formation_energy_with_its_atom_put_in_its_element_eV": 10.56, "element_as": "Ge (space group Fd-3m)", "change_of_net_moment_muB": 0.0}, "ground_state": {"method": "r²SCAN", "program": "dft", "energy_above_hull_meV_per_atom": 0, "magnetic_order": "none"}, "notes_on_the_results": {"notes": ["With no atom moved, it would take 14.21 eV in a run without spin, and perhaps far less with spin.", "Relaxing moves the nearest atoms: 4 O by 0.10 Å inwards on average. That counts only the distance from the site, and the whole move is up to 1.10 Å. The distances that shorten by 0.4 Å or more, to under 3.6 Å, are 2 O–O from 2.78 to 1.46 Å, 2 Ge–O from 2.71 to 2.21 Å, 2 Hf–O from 4.14 to 3.10 Å, 2 Hf–O from 3.56 to 3.13 Å, 2 Hf–O from 4.05 to 3.24 Å, 2 Ge–O from 3.76 to 3.12 Å and 8 more, which may include new bonds.", "The crystal's gap in r²SCAN is 5.00 eV, and the vacancy leaves 4.0 electrons in it, about 0.9 eV above the valence band, and 2.0 empty states in it, about 4.6 eV above the valence band. Further empty levels lie down to about 0.3 eV under the conduction band.", "A learned potential (PET-OMat) gave DFT its first guess. It also pushed the atoms around this vacancy to look for other minima, and the lowest that it reached in that way led DFT to a higher form. Four further starting structures for DFT had a new bond or two between the vacancy's anions. One of those gave the lowest form. Also relaxed: the same site from a pushed guess, 0.29 eV higher (its largest move is O's 1.23 Å, its shortest new contact is O–O at 1.45 Å and its highest filled level lies about 0.7 eV above the valence band); the same site from a starting structure with bonded anions, 0.58 eV higher (its largest move is O's 0.97 Å, its shortest new contact is O–O at 1.20 Å and its highest filled level lies about 0.6 eV above the valence band); the same site from the undistorted crystal, 0.67 eV higher (its largest move is O's 0.12 Å); the same site from a starting structure with bonded anions, 4.99 eV higher."]}, "run_times": {"this_property": ["The learned potential PET-OMat, relaxations of a supercell with a vacancy (107 atoms, 1 defect position): 2.0 min on 16 vCPUs (AMD EPYC).", "r²SCAN relaxation in a fixed cell, 9 runs (2×2×2 k-mesh): from 45 s (107 atoms, 6 steps) to 6.5 min (107 atoms, 28 steps) on 16 vCPUs (AMD EPYC), summing to 22 min.", "r²SCAN single point, 16 runs (107 atoms): from 38 s (2×2×2 k-mesh) to 2.6 min (2×2×2 k-mesh, spin-polarised) on 16 vCPUs (AMD EPYC), summing to 22 min.", "r²SCAN single point, 2 runs (12 atoms): 6 s (72 k-points) and 9 s (243 k-points) on 4 vCPUs (AMD EPYC).", "Together these used 12 vCPU-hours.", "Its runs, timed or not, include those on the perfect crystal, but not any shared ones behind its element's energy."]}}